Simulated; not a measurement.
{"formula": "ZrO2", "space_group": "Pca2_1", "property": "a dopant's or impurity's charge states, levels and formation energy", "of": {"defect": "Ca on Zr's site"}, "series": ["Guests on Zr's site in ZrO2 (Pca2_1)", "Ca on Zr's site in different crystals"], "results": {"r²SCAN": {"method": {"name": "r²SCAN supercell at one k-point, searched from several starting structures in PBEsol, corrected for its size, and set against HSE06's band edges, with the energies of the states that are stable or nearly so from a larger supercell of 192 atoms", "program": "VASP 6.6.1 for the supercells and the alignment of the band edges, and our DFT code for the host's permittivities, gap in HSE06 and competing phases, with our own scripts for the search, the relaxations and the size correction", "known_error": "As it's run here, against 16 measured levels of s and p elements on a site (12 in Si or Ge), this method was 0.09 eV off on average, or 7% of the gap (34% at worst), where guessing mid-gap is 31% off. That passed our mark. It gave no value for 2 more. The tests of the method as it's run here weren't blind: the calculation, and our rules for which values count, were refined after results on those cases had been seen, though nothing was fitted to them. Localised holes have come out as much as 0.8 eV too deep, which for Zn in Ga₂O₃ was 108% of the measured depth. Formation energies were checked only for 8 interstitial 3d metals in Si, and were 0.43 eV (16%) from measured ones on average, and mostly too low.", "formation_energies": "They are VASP's, all lowered by 0.08 eV, which is our DFT code's difference from it on single points at a charge of −2, each with its own elements. That is because VASP's PAW files here are lighter."}, "values": {"host_band_gap_in_HSE06_eV": 5.5, "stable_charges": [0, -1, -2], "further_charges_may_be_stable": true, "transition_levels": [{"charges": "0/-1", "rests_on": "the carrier's orbital in the distorted cell without it, which avoids self-interaction", "above_valence_band_eV": 0.98, "below_conduction_band_eV": 4.52}, {"charges": "-1/-2", "rests_on": "the carrier's orbital in the distorted cell without it, which avoids self-interaction", "above_valence_band_eV": 1.02, "below_conduction_band_eV": 4.48, "kind": "hole localised at the defect"}], "formation_energy_with_fermi_level_at_valence_band_top_eV": {"0": 3.38, "-1": 4.36, "-2": 5.38}, "formation_energy_with_fermi_level_in_mid_gap_eV": -0.12, "growth_for_these_energies": {"favours_the_defect": "most", "chemical_potentials_from_elements_at_0_K_eV": {"Ca": -5.67, "Zr": -8.99}, "in_equilibrium_with": ["O₂ gas at 1000 K and 1 bar", "solid CaZrO₃ from the Materials Project"]}, "unpaired_electrons": {"0": 0, "-1": 1, "-2": 0}, "capture_of_a_carrier": {"charge_before": -1, "captures": "electron", "zero_phonon_line_eV": 4.48, "relaxation_energy_eV": 1.11, "mean_phonon_energy_meV": 55, "huang_rhys_factor": 20.1, "classical_barrier_to_nonradiative_capture_eV": 2.55, "emission_peak_if_radiative_eV": 3.37, "emission_width_at_300_K_eV": 0.66}}, "bader_charges": {"method": "Bader's partition of r²SCAN's density in our DFT code, on VASP's structures and spins, in units of e. They are usually much smaller than formal charges.", "by_the_cell's_charge": {"0": {"guest": 1.56, "atom_that_it_replaces": 2.69, "nearest_neighbours": [{"element": "O", "count": 7, "mean_charge": -1.17, "in_the_perfect_crystal": -1.35}]}, "−2": {"guest": 1.58, "atom_that_it_replaces": 2.69, "nearest_neighbours": [{"element": "O", "count": 7, "mean_charge": -1.34, "in_the_perfect_crystal": -1.35}]}}}, "second_code": {"method": "Our DFT code repeated the stable states in r²SCAN as single points on VASP's structures and spins, with its own PAW files and its own energies of the elements. It then searched each for a lower electronic state, with the spin free and the atoms held. The structures, the band edges, any change in a larger supercell and any hydrogen-like estimate are taken from the first calculation, so those aren't checked. For a localised carrier only the closed shell at its structure was repeated, since its energy is taken from that.", "levels_above_valence_band": {"(0/−1)": {"VASP_eV": 0.98, "dft_eV": 1.03, "difference_as_percent_of_the_gap": 1.0}, "(−1/−2)": {"VASP_eV": 1.02, "dft_eV": 1.01, "difference_as_percent_of_the_gap": -0.1}}, "formation_energy_from_the_elements_in_mid_gap": {"VASP_eV": 3.28, "dft_eV": 3.2, "difference_as_percent": -2.6}, "search_by_charge": {"0": "It found no state more than 0.05 eV lower.", "−2": "It found no state more than 0.05 eV lower."}}}, "HSE06": {"method": {"name": "HSE06 supercell at one k-point, with the atoms relaxed from where r²SCAN left them after a search in PBEsol, and corrected for its size, with r²SCAN's changes of energy in a larger supercell of 192 atoms", "program": "Our DFT code, after the semilocal runs in VASP 6.6.1, with our own scripts for the search, the relaxations and the size correction", "known_error": "As it's run here, against 18 measured levels of s and p elements on a site (13 in Si or Ge), this method was 0.08 eV off on average, or 9% of the gap (36% at worst), and mostly too high, where guessing mid-gap is 32% off. That passed our mark. The tests of the method as it's run here weren't blind: the calculation, and our rules for which values count, were refined after results on those cases had been seen, though nothing was fitted to them. It usually binds a localised hole less deeply than the study in r²SCAN does."}, "values": {"host_band_gap_eV": 5.53, "stable_charges": [0, -2], "further_charges_may_be_stable": true, "transition_levels": [{"charges": "0/-2", "above_valence_band_eV": 1.14}]}}, "DD-RSH-CAM": {"method": {"name": "DD-RSH-CAM supercell at one k-point, with the atoms relaxed from where r²SCAN left them after a search in PBEsol, and corrected for its size, with r²SCAN's changes of energy in a larger supercell of 192 atoms", "program": "Our DFT code, after the semilocal runs in VASP 6.6.1, with our own scripts for the search, the relaxations and the size correction", "known_error": "As it's run here, against 16 measured levels of s and p elements on a site (13 in Si or Ge), this method was 0.10 eV off on average, or 10% of the gap (42% at worst), and mostly too high, where guessing mid-gap is 31% off. That passed our mark. It gave no value for 2 more. The tests of the method as it's run here weren't blind: the calculation, and our rules for which values count, were refined after results on those cases had been seen, though nothing was fitted to them. Localised holes have come out over 1 eV too deep, which for Li in MgO is over 150% of the measured depth."}, "values": {"host_band_gap_eV": 6.48, "stable_charges": [0, -2], "further_charges_may_be_stable": true, "transition_levels": [{"charges": "0/-2", "above_valence_band_eV": 1.82, "below_conduction_band_eV": 4.66}]}}}, "formation_energy_from_the_elements_in_mid_gap": {"about": "The guest comes from its element at 0 K, and any atom that it replaces returns to its own, so no compound limits their chemical potentials. The Fermi level is in the middle of HSE06's gap, and each method has its own lowest charge there. The elements have r²SCAN's structures and magnetic orders in each method, but for weak moments and moves worth under 0.05 eV, and any change that r²SCAN found in a larger supercell is added in each. Unless it's noted otherwise, the r²SCAN and rev-vdW-DF2 values are VASP's, shifted by our DFT code's difference from it on single points in r²SCAN. The HSE06 value comes from the same code and supercells as its levels, with no dispersion forces. The rev-vdW-DF2 value comes from single points in VASP on r²SCAN's structures and spins, at each charge within 0.5 eV of the lowest in r²SCAN. HSE06's and rev-vdW-DF2's formation energies haven't been checked against measurements. HSE06's value rests on elemental Zr, and a hybrid is poorly suited to a metal with partly filled d bands.", "r²SCAN": {"program": "VASP, shifted towards our DFT code", "charge": -2, "energy_eV": 3.2}, "HSE06": {"program": "our DFT code", "charge": -2, "energy_eV": 3.33, "by_charge_with_fermi_level_at_valence_band_top_eV": {"0": 6.58, "−2": 8.85}}, "rev-vdW-DF2": {"program": "VASP, shifted towards our DFT code", "charge": -2, "energy_eV": 2.69}, "agreement": {"on_the_sign": "they agree", "spread_eV": 0.64, "spread_as_percent_of_the_mean_size": 21}}, "explaining_quantities": {"about": "These are for the first supercell, and the charges that came out stable, except those whose energy is only an estimate. Each functional relaxes from the last one's structure, and stops once it's predicted to gain under 8 meV more (16 in r²SCAN, after its first step), so distances may be a few hundredths of an Å off its own minimum, or still the last one's. One k-point can split bonds that should be equal, by as much as 6% for a soft centre in a narrow gap, and so a splitting of that size doesn't show a real distortion. A guest's move off its site may be false too. Orbitals are Kohn–Sham ones at the supercell's one k-point, which misses the band edges, and count from that functional's own valence-band top with no correction for the cell's charge, so they aren't transition levels. The nearest atoms needn't all be bonded.", "host_band_edges_on_r²SCAN's_structure_with_the_mean_potentials_aligned": {"r²SCAN": {"valence_band_top_eV": 0.0}, "HSE06": {"valence_band_top_eV": -0.73, "conduction_band_bottom_eV": 4.77}}, "host_static_permittivity_in_r²SCAN_principal_values": [21.9, 27.6, 28.1], "r²SCAN": {"moments_and_shares": "within VASP's atomic spheres", "nearest_atoms_of_the_replaced_atom_Å": {"O": [2.04, 2.13, 2.16, 2.16, 2.26, 2.26]}, "by_charge": {"0": {"no_atom_moved_in_this_functional": true, "nearest_atoms_Å": {"O": [2.13, 2.13, 2.25, 2.32, 2.35, 2.36, 2.37]}, "guest_off_its_site_Å": 0.24, "largest_move_of_a_host_atom_Å": 0.91, "the_cell's_moment_μB": 0, "highest_filled_orbital": {"eV": -0.03, "percent_on_the_guest": 0}, "lowest_empty_orbital": {"eV": 3.65, "percent_on_the_guest": 0}}, "-1": {"nearest_atoms_Å": {"O": [2.23, 2.24, 2.31, 2.32, 2.33, 2.34, 2.4]}, "guest_off_its_site_Å": 0.07, "largest_move_of_a_host_atom_Å": 0.22, "percent_of_the_trapped_carrier_on_the_guest": 1}, "-2": {"no_atom_moved_in_this_functional": true, "nearest_atoms_Å": {"O": [2.19, 2.24, 2.32, 2.33, 2.36, 2.37, 2.41]}, "guest_off_its_site_Å": 0.05, "largest_move_of_a_host_atom_Å": 0.22, "the_cell's_moment_μB": 0, "highest_filled_orbital": {"eV": -0.02, "percent_on_the_guest": 0}, "lowest_empty_orbital": {"eV": 4.46, "percent_on_the_guest": 0}}}}, "HSE06": {"moments_and_shares": "Hirshfeld's and Voronoi's, in our DFT code", "nearest_atoms_of_the_replaced_atom_Å": {"O": [2.04, 2.13, 2.13, 2.15, 2.16, 2.26, 2.29]}, "by_charge": {"0": {"nearest_atoms_Å": {"O": [2.15, 2.26, 2.33, 2.37, 2.37, 2.37]}, "guest_off_its_site_Å": 0.23, "largest_move_of_a_host_atom_Å": 0.96, "the_cell's_moment_μB": 0, "highest_filled_orbital": {"eV": -0.04, "percent_on_the_guest": 0}, "lowest_empty_orbital": {"eV": 5.28, "percent_on_the_guest": 0}}, "-2": {"nearest_atoms_Å": {"O": [2.21, 2.25, 2.33, 2.33, 2.36, 2.38, 2.43]}, "guest_off_its_site_Å": 0.05, "largest_move_of_a_host_atom_Å": 0.23, "the_cell's_moment_μB": 0, "highest_filled_orbital": {"eV": -0.06, "percent_on_the_guest": 0}, "lowest_empty_orbital": {"eV": 5.59, "percent_on_the_guest": 0}}}}, "DD-RSH-CAM": {"moments_and_shares": "Hirshfeld's and Voronoi's, in our DFT code", "nearest_atoms_of_the_replaced_atom_Å": {"O": [2.04, 2.12, 2.12, 2.13, 2.17, 2.26, 2.32]}, "by_charge": {"0": {"nearest_atoms_Å": {"O": [2.12, 2.15, 2.26, 2.33, 2.35, 2.39, 2.4]}, "guest_off_its_site_Å": 0.23, "largest_move_of_a_host_atom_Å": 1.0, "the_cell's_moment_μB": 0, "highest_filled_orbital": {"eV": -0.03, "percent_on_the_guest": 0}, "lowest_empty_orbital": {"eV": 6.35, "percent_on_the_guest": 0}}, "-2": {"nearest_atoms_Å": {"O": [2.21, 2.26, 2.32, 2.35, 2.35, 2.38, 2.46]}, "guest_off_its_site_Å": 0.06, "largest_move_of_a_host_atom_Å": 0.23, "the_cell's_moment_μB": 0, "highest_filled_orbital": {"eV": -0.02, "percent_on_the_guest": 0}, "lowest_empty_orbital": {"eV": 6.55, "percent_on_the_guest": 0}}}}}, "structure": {"host": {"relaxed_in": "r²SCAN", "relaxed_by": "our DFT code", "cell": {"a": 5.286, "b": 5.072, "c": 5.097}, "sites": [["Zr", "4a", 0.0306, 0.2335, 0], ["O", "4a", 0.1342, 0.4323, 0.3583], ["O", "4a", 0.2294, 0.9637, 0.7512]], "starting_structure": "a calculated one from the Materials Project"}, "defect_in_r²SCAN": {"supercell_vectors_Å": [[10.572, 0.0, 0.0], [5.286, -10.144, 0.0], [5.286, 0.0, -10.195]], "the_16_nearest_atoms_from_the_guest_by_charge_Å": {"0": [["O", 0.11, 1.88, -1.0], ["O", -1.44, -0.95, 1.25], ["O", 1.39, -1.29, 1.22], ["O", 1.26, -1.27, -1.49], ["O", 1.55, 1.45, -1.0], ["O", -1.6, -0.9, -1.47], ["O", 0.66, 1.16, 1.96], ["O", -1.94, 1.81, 1.56], ["Zr", -0.25, -2.2, 2.43], ["O", -0.75, -3.15, -0.84], ["Zr", -2.59, -2.18, -0.14], ["Zr", 2.38, 0.17, 2.43], ["Zr", -0.24, -2.15, -2.68], ["Zr", 2.7, -2.17, -0.16], ["Zr", 2.38, 0.11, -2.77], ["O", -3.35, 1.21, -0.87]], "-1": [["O", -0.94, 1.85, -0.84], ["O", -1.5, -1.03, 1.3], ["O", 1.84, 1.1, -0.85], ["O", 1.29, -1.41, 1.31], ["O", 1.17, -1.45, -1.39], ["O", 0.58, 1.07, 2.0], ["O", -1.66, -1.04, -1.38], ["O", -2.1, 1.75, 1.78], ["Zr", 2.29, 0.03, 2.51], ["Zr", -0.34, -2.3, 2.5], ["Zr", 2.3, 0.04, -2.58], ["Zr", -0.32, -2.29, -2.58], ["Zr", 2.62, -2.3, -0.06], ["Zr", -2.65, -2.31, -0.04], ["O", -0.88, -3.34, -0.77], ["O", 0.54, 1.08, -3.35]], "-2": [["O", -0.9, 1.81, -0.83], ["O", -1.45, -1.1, 1.31], ["O", 1.88, 1.05, -0.86], ["O", 0.63, 1.01, 2.0], ["O", 1.19, -1.5, -1.37], ["O", 1.32, -1.46, 1.32], ["O", -1.64, -1.12, -1.36], ["O", -2.05, 1.66, 1.78], ["Zr", 2.33, -0.03, 2.52], ["Zr", -0.3, -2.38, 2.51], ["Zr", 2.33, -0.03, -2.57], ["Zr", -0.28, -2.36, -2.56], ["O", 0.58, 1.0, -3.34], ["Zr", -2.62, -2.39, -0.02], ["Zr", 2.65, -2.36, -0.05], ["O", -0.83, -3.42, -0.75]]}}}, "notes": {"on all the methods": ["Charges from 0 to −2 were calculated, in a supercell of 96 atoms whose images lie 10.6 Å apart. There, at one mean-value k-point, away from Γ, VASP relaxed 43 defect structures with PBEsol, and then, with r²SCAN, the best at each charge that the defect held. A relaxation stops, often at its first step in the second functional, once it is predicted to gain under 4 meV more in the first or 8 meV in the second (16 after its first step), and that gain is counted. One that runs out of steps may have up to 50 meV left. The size correction (after Kumagai and Oba) uses a static permittivity of 22 to 28 by axis. Of the structures in PBEsol, 16 began from random distortions, at charges of 0 and −2, and nine of these came to no usable end. Where PBEsol left other forms near the best there, the lowest few were relaxed in r²SCAN too. That stage found no clearly lower state that is counted.", "No run was made at a positive charge, since the search stops where PBEsol shows no level of the defect's own for more holes, so such a state isn't ruled out.", "This Ca has no valence electron left to give once the defect's charge is −2, so at 0 the further holes are on the host's atoms.", "Only the nearest neighbours are listed, so longer bonds may be left out.", "Every value leaves out spin–orbit coupling, which in r²SCAN hardly changes the host's gap.", "The host was relaxed with its symmetry kept. On a coarser k-mesh that both codes took, VASP's gap with the supercell's PAW files differs from our DFT code's in HSE06 by +0.004 eV (+0.1%), and in DD-RSH-CAM by +0.013 eV (+0.2%).", "DD-RSH-CAM's share of exact exchange comes from the electronic permittivity in r²SCAN, and wasn't made self-consistent. Fitted to the screening in the random-phase approximation on r²SCAN's bands, its inverse range is 1.49 Å⁻¹.", "The search can still miss a lower structure. In 91 settled defects of a random sample, twelve further random starting structures at each charge that they held lowered the least energy at some Fermi level by over 0.1 eV in 11, in r²SCAN's first supercell. The median of those falls was 0.4 eV (17% of the gap), and the largest 1.9 eV. Counting unstable charges too, 27 of 424 states fell by over 0.1 eV. This record's values include no such further random structures.", "To scale any error here, 0.1 eV is 1.8% of this crystal's gap in HSE06. The tests and other runs of ours that the methods' notes cite mostly used earlier builds of the programs."], "on r²SCAN": ["Unless it is said below, a deep level stays put while those edges move, so its depth changes by that edge's shift.", "With r²SCAN, VASP also relaxed the states that are stable or nearly so in a larger supercell, of 192 atoms whose images lie 14.4 Å apart, and corrected them likewise. That changed their energies by −0.04 eV at 0, 0.00 eV at −1 with the hole trapped and 0.00 eV at −2. The results include those changes, while the structures and the relaxation that follows a capture are the first cell's. Any other charge takes the change of the nearest one that was repeated without a trapped carrier. Counting from the valence-band top, the first cell alone gave (0/−1) at 0.93 eV; (−1/−2) at 1.03 eV.", "At the level (−1/−2) the hole is localised on a single O (one with 1 Ca and 2 Zr neighbours). Its energy is taken from the orbital that it empties, in the distorted cell with that orbital filled, since r²SCAN would spread it out, and moves with the valence-band top from r²SCAN to HSE06.", "At a charge of −2, it has 7 O at 2.19 to 2.41 Å, where Zr had 7 O at 2.04 to 2.27 Å. At a charge of 0, it has 7 O at 2.13 to 2.37 Å, where Zr had 7 O at 2.04 to 2.27 Å, and one O atom has moved 0.9 Å off its site, and two O have formed a bond of 1.51 Å. At a charge of −1 the defect has the localised hole. 71% of its orbital is on one O, with 9% on another O nearby. The first O's 2 bonds to Zr, of 2.04 Å, lengthen by 0.14 Å, and its bond to Ca, of 2.19 Å, lengthens by 0.04 Å.", "At a charge of −1 the defect can capture an electron from the conduction-band bottom, which frees 4.48 eV. The atoms then move, by 2.1 amu^½ Å in mass-weighted distance, and give 1.11 eV to phonons, so the emission peaks at 3.37 eV. Of that relaxation, 0.31 eV is the correction for the cell's size, mostly for the ions' polarisation beyond it. The motion and its forces are only those within the cell. By the forces that set off that motion, the phonons' mean energy is 55 meV, and so the Huang–Rhys factor is 20. That makes the band 0.58 eV wide at half its height in the cold, and 0.66 eV at 300 K. The two states' parabolas cross 2.6 eV up, which is the classical barrier to capture without light. Any error in HSE06's gap passes into these energies. Stiff modes rule the phonons' mean energy, so the Huang–Rhys factor is a lower bound. The electron is taken from its band's edge, though by this method it first traps itself in this crystal, by perhaps 0.28 eV, which would lower the zero-phonon line by as much. In our tests of an earlier version of this method in GaN, emission peaks were 0.15 to 0.9 eV too low, or 4 to 26% of its gap.", "By this method a hole also traps itself in the perfect crystal, by 0.52 eV, so no more than the rest of its depth binds it to the defect.", "O₂ is taken as no richer than at 1000 K and 1 bar, and all else is at 0 K. With the Fermi level less than 2.81 eV below the conduction-band bottom its energy is below zero, so it would form until it had pushed the Fermi level back.", "The charge −1 is stable by only 0.02 eV, which is within this method's error, so it may not be stable at all. HSE06 often makes so wide a gap too narrow, by a few tenths of an eV or, in the widest, by over 2 eV, so levels may lie further from one edge or both than is given, and one just inside the true gap may be missed. The edges' error also passes into the formation energies of charged states, and of those with a shallow or localised carrier.", "The chemical potentials rest on energies at 0 K in r²SCAN, by our DFT code, of the elements, the host and any competing phases, each relaxed within its symmetry and searched for lower magnetic states in small cells. Those phases were picked from lists of known and predicted crystals by earlier calculations and learned potentials' estimates, so one may have been missed. Unmeasured cells that seem to be only the host with a little of the guest weren't counted.", "By these energies, which may misrank them, this crystal lies at least 17 meV per atom above another form of its formula. Competing phases that are at least four fifths that formula were raised by as much for that part of their atoms, or that difference would count many times over.", "Between the charges 0 and −2 this Ca's Bader charge changes by only 0.02 e, so the carriers that make that difference probably lie mostly on the host's atoms."], "on HSE06": ["Our DFT code then relaxed the perfect cell and four of the defect's structures in HSE06, on the same lattice. The perfect cell's atoms moved by up to 0.02 Å, which gained 0.05 eV, and the defect's structures were given the same moves beforehand. The valence-band top and the gap of 5.53 eV are HSE06's by our DFT code for the crystal's own cell, whose atoms were relaxed likewise, but on a k-mesh and with its symmetry kept. That widened the gap by 0.03 eV.", "At each structure's end our DFT code searched for a lower electronic state, with the net spin free. The atoms were held in that search, so it can miss a state that is lower only once they have moved. For the states that count it found none more than 0.03 eV lower.", "With r²SCAN, VASP also relaxed the states that are stable or nearly so in a larger supercell, of 192 atoms whose images lie 14.4 Å apart, and corrected them likewise. That changed their energies by −0.04 eV at 0, 0.00 eV at −1 and 0.00 eV at −2. HSE06 wasn't run in that cell, and its energies at those charges are given the same changes. Any other charge takes the change of the nearest one that was repeated without a trapped carrier. Where its own hole is spread and not trapped, that state takes the change of the one without it.", "It takes more than one electron at once (negative U), and there the charge −1 lies 0.30 eV higher. No positive state was found to be stable in the gap.", "Counting from the valence-band top, the study from r²SCAN's energies, in HSE06's gap of 5.50 eV on r²SCAN's structure, has (0/−1) at 0.98 eV; (−1/−2) at 1.02 eV. That study's energy at a charge of −1 isn't plain r²SCAN's, whose self-interaction tends to spread a carrier. The trapped hole's energy is taken from its orbital, as calculated in the same structure without that carrier.", "At a charge of −2, it has 7 O at 2.21 to 2.43 Å, where Zr had 7 O at 2.04 to 2.29 Å.", "The defect's own relaxation in HSE06 gained 0.05 eV at 0, 0.02 eV at −1 and 0.01 eV at −2. With self-interaction taken out, the study in r²SCAN traps a hole 1.02 eV from the valence-band top, at a charge of −1. Methods can differ by half an eV or more on such a carrier, even on one structure.", "The following capture's numbers are only for information, and aren't settled, since one of its two states isn't counted as stable. At a charge of 0 the defect can capture an electron from the conduction-band bottom, which frees 4.09 eV. The atoms then move, by 5.6 amu^½ Å in mass-weighted distance, and give 4.10 eV to phonons, which is more than that, so it gives off no light. Of that relaxation, 0.27 eV is the correction for the cell's size, mostly for the ions' polarisation beyond it. The motion and its forces are only those within the cell. By the forces that set off that motion, the phonons' mean energy is 44 meV, and so the Huang–Rhys factor is 92. The two states' parabolas cross 0.00 eV up, which is the classical barrier to capture without light. Any error in HSE06's gap passes into these energies. This capture is at the level (0/−1), 1.43 eV above the valence-band top and 4.09 eV below the conduction-band bottom. That isn't among the levels above, since the state at a charge of −1 misses being stable by 0.30 eV where it comes nearest. In that state, with one unpaired electron and 77% of the atoms' spin on one O, it has 7 O at 2.23 to 2.42 Å, where Zr had 7 O at 2.04 to 2.29 Å.", "HSE06 often makes so wide a gap too narrow, by a few tenths of an eV or, in the widest, by over 2 eV, so levels may lie further from one edge or both than is given, and one just inside the true gap may be missed."], "on DD-RSH-CAM": ["Our DFT code then relaxed the perfect cell and four of the defect's structures in DD-RSH-CAM, on the same lattice. The perfect cell's atoms moved by up to 0.06 Å, which gained 0.20 eV, and the defect's structures were given the same moves beforehand. The valence-band top and the gap of 6.48 eV are DD-RSH-CAM's by our DFT code for the crystal's own cell, whose atoms were relaxed likewise, but on a k-mesh and with its symmetry kept. That widened the gap by 0.08 eV. DD-RSH-CAM's share of exact exchange falls from 100% at short range to 20% at long range, which is the inverse of the crystal's electronic permittivity, and is half way between at 0.3 Å. Where a band edge is made of d levels whose shell isn't full, DD-RSH-CAM's gap can be far too wide: by 1 to 3 eV in the monoxides from MnO to NiO (Liu et al., 2020, J. Phys.: Condens. Matter 32, 015502). In our tests it is 0.7 eV too wide in TiO₂, whose shell is empty, and in LiCoO₂, whose cobalt has no moment, it is 6.5 eV where HSE06 gives 4.2.", "At each structure's end our DFT code searched for a lower electronic state, with the net spin free. The atoms were held in that search, so it can miss a state that is lower only once they have moved. For the states that count it found none more than 0.03 eV lower.", "With r²SCAN, VASP also relaxed the states that are stable or nearly so in a larger supercell, of 192 atoms whose images lie 14.4 Å apart, and corrected them likewise. That changed their energies by −0.04 eV at 0, 0.00 eV at −1 and 0.00 eV at −2. DD-RSH-CAM wasn't run in that cell, and its energies at those charges are given the same changes. Any other charge takes the change of the nearest one that was repeated without a trapped carrier. Where its own hole is spread and not trapped, that state takes the change of the one without it.", "As the Fermi level rises through the gap, the defect's charge goes from 0 to −2. (0/−2) lies 1.82 eV above the valence-band top and 4.66 eV below the conduction-band bottom. It takes more than one electron at once (negative U), and there the charge −1 lies 0.13 eV higher. No positive state was found to be stable in the gap.", "Counting from the valence-band top, the study from r²SCAN's energies, in HSE06's gap of 5.5 eV, has (0/−1) at 0.98 eV; (−1/−2) at 1.02 eV. That puts (0/−1) 4.52 eV and (−1/−2) 4.48 eV below HSE06's conduction-band bottom. That study's energy at a charge of −1 isn't plain r²SCAN's, whose self-interaction tends to spread a carrier. The trapped hole's energy is taken from its orbital, as calculated in the same structure without that carrier.", "At a charge of −2, it has 7 O at 2.21 to 2.46 Å, where Zr had 7 O at 2.03 to 2.33 Å. At a charge of 0, it has 7 O at 2.12 to 2.40 Å, where Zr had 7 O at 2.03 to 2.33 Å, and one O atom has moved 1.0 Å off its site, and two O have formed a bond of 1.45 Å.", "The defect's own relaxation in DD-RSH-CAM gained 0.10 eV at 0, 0.05 eV at −1 and 0.03 eV at −2. With self-interaction taken out, the study in r²SCAN traps a hole 1.02 eV from the valence-band top, at a charge of −1. Methods can differ by half an eV or more on such a carrier, even on one structure.", "The following capture's numbers are only for information, and aren't settled, since one of its two states isn't counted as stable. At a charge of 0 the defect can capture an electron from the conduction-band bottom, which frees 4.53 eV. Of that relaxation, 0.27 eV is the correction for the cell's size, mostly for the ions' polarisation beyond it. The motion and its forces are only those within the cell. By the forces that set off that motion, the phonons' mean energy is 36 meV, and so the Huang–Rhys factor is 122. That makes the band 0.93 eV wide at half its height in the cold, and 1.21 eV at 300 K. The two states' parabolas cross 0.00 eV up, which is the classical barrier to capture without light. Any error in DD-RSH-CAM's gap passes into these energies. This capture is at the level (0/−1), 1.95 eV above the valence-band top and 4.53 eV below the conduction-band bottom. That isn't among the levels above, since the state at a charge of −1 misses being stable by 0.13 eV where it comes nearest. In that state, with one unpaired electron and 83% of the atoms' spin on one O, it has 7 O at 2.23 to 2.45 Å, where Zr had 7 O at 2.03 to 2.33 Å."]}, "run_times": ["HSE06 single point, with a search for lower states, in our DFT code (96 atoms): 512 s on 8 vCPUs (AMD EPYC).", "HSE06 relaxation, with a search for lower states, in our DFT code (96 atoms): 405 s on 8 vCPUs (AMD EPYC).", "HSE06 band edges of the host in our DFT code (12 atoms): 16 s on 16 vCPUs (AMD EPYC).", "HSE06 relaxation of the host's own cell in our DFT code (12 atoms): 37 s on 8 vCPUs (AMD EPYC).", "HSE06 band edges of the host in our DFT code (12 atoms): 73 s on 8 vCPUs (Intel Xeon).", "HSE06 relaxation, with a search for lower states, in our DFT code, 4 runs (96 atoms): 17 to 39 s each on one H200.", "DD-RSH-CAM single point, with a search for lower states, in our DFT code (96 atoms): 825 s on 8 vCPUs (AMD EPYC).", "DD-RSH-CAM relaxation, with a search for lower states, in our DFT code (96 atoms): 855 s on 8 vCPUs (AMD EPYC).", "DD-RSH-CAM band edges of the host in our DFT code (12 atoms): 26 s on 16 vCPUs (AMD EPYC).", "DD-RSH-CAM relaxation of the host's own cell in our DFT code (12 atoms): 79 s on 8 vCPUs (AMD EPYC).", "DD-RSH-CAM band edges of the host in our DFT code (12 atoms): 36 s on 8 vCPUs (AMD EPYC).", "DD-RSH-CAM relaxation, with a search for lower states, in our DFT code, 4 runs (96 atoms): 29 to 60 s each on one H200.", "HSE06 single point, with a search for lower states, in our DFT code (96 atoms): 18 s on one H200.", "DD-RSH-CAM single point, with a search for lower states, in our DFT code (96 atoms): 32 s on one H200.", "HSE06 single point of a reference in our DFT code, 2 runs (1 to 2 atoms): 13 to 41 s each on 8 vCPUs (AMD EPYC).", "r²SCAN single point, with a search for lower states, in our DFT code, 4 runs (96 atoms): 49 to 106 s each on 8 vCPUs (AMD EPYC).", "r²SCAN single point of a reference in our DFT code, 2 runs (1 to 2 atoms): 3 to 8 s each on 8 vCPUs (AMD EPYC)."]}